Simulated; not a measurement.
{"formula": "LiNp2F8", "space_group": "C2/m", "property": "orbital make-up of the electronic states", "method": {"name": "r²SCAN+U (U = 1 eV on Np), with Löwdin's projections of the states", "program": "dft", "known_error": "We haven't tested it with a U on an f shell, and without a U another choice of orbitals often changes a share by 10 to 60% of itself, and typically moves a centre by 0.1 eV, or by 0.3 for an early metal's d and 0.7 for a metal's p."}, "notes": ["The DFT code projects the states on free atoms' orbitals, made orthogonal by Löwdin's method, and our own script averages over energy, so counts and shares are approximate.", "A shell's centre is the mean energy of the middle 80% of its filled states, over all its element's atoms, and its marks are the means around their 10% and 90% points. Its count includes its share of the bonds, so a formally empty shell has one too.", "What a shell has below the lowest energy that is counted, as in the 2s bands of N, O and F, is left out, so its count can be short.", "Energies are from the valence-band top, and states are counted down to −12 eV. A shell may have gaps between its marks, so its centre is a mean and needn't be a level. Weight in a distant band can pull a mark far out, and the centre too.", "The U lowers the filled states of the shell that it acts on and raises the empty ones, so these figures depend on its size.", "In reality the 5f states of Np are much changed by spin–orbit coupling and by correlation, which are left out, so their figures are only a rough guide.", "The shares of the highest filled and the lowest empty state are means over any states that are degenerate with them. Those within 0.3 eV can differ, since a flatter band nearby can outweigh that state.", "The rest of the states lies in shells that aren't named, such as most elements' outer s, or in no orbital, as between the atoms. Most metals' empty p shells aren't projected on, so their neighbours' counts and shares take in part of that weight.", "The d shell of Np is wide enough to take in part of the neighbours' states, so its weight in the filled states can be too high.", "The remaining notes are on the crystal's structure and ground state.", "The ground state's moments on neptunium are the spins alone, without the orbital moments that spin–orbit coupling brings. The real moments on neptunium, and their order, may be quite different, or they may vanish.", "r²SCAN+U can choose the wrong magnetic order, or give one to a crystal that really has none."], "caution": "The crystal's structure or ground state is in some doubt; see the notes after the results.", "values": {"filled_shells": {"Np 6d": {"electrons_per_atom": 1.0, "centre_eV": -6.41, "lower_mark_eV": -7.0, "upper_mark_eV": -5.3}, "Np 5f": {"electrons_per_atom": 3.8, "centre_eV": -1.37, "lower_mark_eV": -4.5, "upper_mark_eV": -0.4}, "F 2p": {"electrons_per_atom": 5.5, "centre_eV": -5.51, "lower_mark_eV": -6.8, "upper_mark_eV": -4.6}}, "shares_within_0.3_eV_of_the_valence_band_top_percent": {"Np 5f": 94, "F 2p": 4, "Np 6d": 1, "the rest": 1}, "shares_within_0.3_eV_of_the_conduction_band_bottom_percent": {"Np 5f": 92, "F 2p": 7, "Np 6d": 1, "the rest": 1}, "shares_of_the_highest_filled_state_percent": {"Np 5f": 93, "F 2p": 5, "Np 6d": 1, "the rest": 1}, "shares_of_the_lowest_empty_state_percent": {"Np 5f": 92, "F 2p": 6, "Np 6d": 1, "the rest": 1}}, "structure": {"cell": {"a": 7.181, "b": 10.71, "c": 4.429, "beta": 103.84}, "sites": [["Li", "2a", 0, 0, 0], ["Np", "4g", 0, 0.3226, 0], ["F", "4h", 0, 0.2628, 0.5], ["F", "4i", 0.392, 0, 0.7196], ["F", "8j", 0.187, 0.1376, 0.06]], "relaxed_in": "r²SCAN+U (U = 1 eV on Np)", "starting_structure": "a calculated one from the Alexandria database"}, "ground_state": {"method": "r²SCAN+U", "program": "dft", "energy_above_hull_meV_per_atom": 73, "magnetic_order": "antiferromagnetic", "kind_of_order_is_decided_in_this_method": false}, "notes_on_the_results": {"notes": ["The remaining notes are on the crystal's structure and ground state.", "The magnetic order is undecided, since the lowest states are too close to rank with confidence.", "An order of the f orbitals shifts atoms by up to 0.02 Å, which is averaged out in the structure that is given.", "The electrons with a U may settle in several states, and this is the lowest that a search found in this cell.", "The ground state's band edges weren't searched for again with spin–orbit coupling, so its gap with that may be too wide."]}, "run_times": {"this_property": ["r²SCAN+U single point with density of states (44 atoms, 75 k-points, 320-point k-mesh for the density of states, spin-polarised): 14 min on 16 vCPUs (Intel Xeon)."]}}